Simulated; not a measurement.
{"formula": "Zr3GeO8", "space_group": "I-42m", "property": "large polarons", "method": {"name": "r²SCAN, by Fröhlich's model and Feynman's solution of it, from the band masses, the Born charges and the vibrations at Γ", "program": "dft", "known_error": "In our tests on six simple semiconductors and halides, the electrons' coupling lay within 20% of the value that follows from measurements in five (listed by Devreese, arXiv:cond-mat/0004497) and was half of it in CuCl (whose measured phonon we took from memory), and holes, edges of d or f bands and compounds of Pb, Bi or Po weren't tested."}, "notes": ["Masses are in electron masses, at the polar phonons' energy from each band edge, and α is the Fröhlich coupling. The model leaves out short-range forces, which can trap a carrier whatever its α.", "Here k is in the reciprocal vectors of the cell that is given.", "The remaining notes are on the crystal's structure and ground state.", "The gap in r²SCAN is typically 20 to 30% too narrow, by our tests."], "values": {"electron_frohlich_coupling": 2.84, "electron_polaron_binding_meV": 216, "electron_polaron_mass_m_e": 3.0, "hole_frohlich_coupling": 3.56, "hole_polaron_binding_meV": 273, "hole_polaron_mass_m_e": 6.3, "mean_longitudinal_polar_phonon_meV": 73}, "structure": {"cell": {"a": 5.015, "c": 10.493}, "sites": [["Zr", "2a", 0, 0, 0], ["Zr", "4d", 0, 0.5, 0.25], ["Ge", "2b", 0, 0, 0.5], ["O", "8i", 0.1961, 0.1961, 0.1598], ["O", "8i", 0.2132, 0.2132, 0.4113]], "relaxed_in": "r²SCAN", "starting_structure": "a measured one from the Crystallography Open Database"}, "ground_state": {"method": "r²SCAN", "program": "dft", "energy_above_hull_meV_per_atom": 2, "magnetic_order": "none"}, "notes_on_the_results": {"notes": ["ε∞ is 4.79 and ε₀ is 23.1, and 1/ε∞ − 1/ε₀, as a mean over directions, is 0.165. The longitudinal polar modes that screen most lie between 37 and 99 meV.", "Electrons, at the zone-boundary point k = (0.5, 0.5, 0): the conductivity mass is 1.5, and α uses ⟨√m⟩² = 1.5. Summed over the polar modes, α is 2.84, and with a mean phonon of 73 meV the length √(ħ/2mω) is 5.9 Å. That is only a few atomic spacings, so the model's values are rough, and the carrier may well trap itself and hop. The polaron is bound by 216 meV, and its mass is 3.0. With the band's anisotropy, the coupling adds to the polaron's mass, to first order, as α = 3.19 would in a round band. By direction and band, the masses run from about 0.94 to 4.6 or more, so one mass stands for them only roughly. Another valley at a point near k = (0.51, 0, 0), 0.07 eV further from the gap, is left out.", "Holes, at the zone-boundary point k = (0, 0, 1): the conductivity mass is 2.8, and α uses ⟨√m⟩² = 2.4, over 2 bands. Summed over the polar modes, α is 3.56, and with a mean phonon of 73 meV the length √(ħ/2mω) is 4.7 Å. The polaron is bound by 273 meV, and its mass is 6.3. The bands' mixing, which is left out, would make the polaron heavier. By direction and band, the masses run from about 1.5 to 5.4 or more, so one mass stands for them only roughly. So heavy a carrier, with so short a length, may really be a small polaron, which this model doesn't describe. The band is no ellipsoid, and by a rough estimate its warping could change the polaron's mass by a tenth to a fifth.", "Each band within 0.12 eV of an edge is calculated out to 0.4 Å⁻¹ from it, and interpolated smoothly between the calculated directions. The conductivity mass is from the carriers' mean squared speed in those bands, by Boltzmann's weights. Their kT is set to two fifths of the phonons' energy, so that a parabolic band's current would be carried at that energy.", "For the coupling and the range of masses, a band is taken as a parabola in each direction, which understates α and the polaron's mass where it flattens further out. Where it doesn't reach the phonons' energy, the parabola is fitted where it comes nearest to that, and is rough. In the coupling, a split-off band counts by its Boltzmann factor at 300 K, or is left out if it's over 0.04 eV away and flat in some direction. A polaron's mass is the conductivity mass times the factor that Feynman's whole solution gives for the ellipsoid that best fits its band."]}, "run_times": {"this_property": ["r²SCAN DFPT Γ-point phonons, permittivity and Born charges with their ground state (12 atoms, 75 k-points, 144-point k-mesh for the field's response in a reduced basis): 1.7 min on 16 vCPUs (AMD EPYC).", "r²SCAN single point with band energies, 5 runs (12 atoms, 75 k-points): from 4 s (bands at 1 k-point) to 11 s (bands at 49 k-points) on 4 vCPUs (AMD EPYC), summing to 39 s.", "Together these used 30 vCPU-minutes."]}}